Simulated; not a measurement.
{"formula": "Mn2Sb", "space_group": "P4/nmm", "property": "relaxed structure and ground state", "method": {"name": "r²SCAN", "program": "VASP 6.6.1", "in_general": "The crystal is relaxed with density functional theory in VASP, a plane-wave PAW code, using r²SCAN, a meta-GGA functional, with spin. DFT starts from a learned potential's guess (PET-MAD or PET-OMat) where that lies near the starting structure, and from the starting structure too where the guess goes far. A few collinear magnetic orders are tried wherever a moment survives, and the relaxation keeps the starting symmetry unless such an order lowers it. All this is at 0 K, for perfectly ordered crystals, without zero-point energy, spin–orbit coupling, a Hubbard U or long-range dispersion forces. VASP gives the energies, forces and stresses, and our own optimiser moves the atoms and the cell, with the stress corrected for the finite cutoff.", "caveats": ["In our tests r²SCAN made most magnetic metals' net moments too large, a few by over half. A weak moment can be several times too large, and even a large one may not be real."]}, "notes": ["In our tests r²SCAN made most magnetic metals' net moments too large, a few by over half. A weak moment can be several times too large, and even a large one may not be real."], "values": {"volume_Å3_per_atom": 18.94, "density_g_per_cm3": 6.77, "formation_energy_eV_per_atom": -0.167, "cohesive_energy_eV_per_atom": 3.16, "band_gap_eV": 0.0, "magnetic_order": "ferrimagnetic", "net_spin_moment_μB_per_formula_unit": 0.87, "largest_atomic_spin_moment_μB": 4.26}, "structure": {"origin_choice": 2, "cell": {"a": 4.18, "c": 6.504}, "sites": [["Mn", "2a", 0.75, 0.25, 0], ["Mn", "2c", 0.25, 0.25, 0.2884], ["Sb", "2c", 0.25, 0.25, 0.7202]], "relaxed_in": "r²SCAN", "starting_structure": "a measured one from the Crystallography Open Database", "before_relaxation": {"space_group": "P4/nmm", "origin_choice": 2, "cell": {"a": 4.078, "c": 6.557}, "sites": [["Mn", "2a", 0.75, 0.25, 0], ["Mn", "2c", 0.25, 0.25, 0.2897], ["Sb", "2c", 0.25, 0.25, 0.7207]]}}, "measured": ["Measured at an unlisted temperature: a = 4.078 Å and c = 6.557 Å (Zeitschrift für Kristallographie 171, 23, 1985; COD 9008320). The relaxed volume is 4.2% larger. In the measured cell, the relaxed fractional coordinates put every atom within 0.01 Å of its measured place."], "notes_on_the_results": {"notes": ["Relaxed Mn₂Sb: space group P4/nmm, 6 atoms in the primitive cell, 18.94 Å³ per atom, 6.77 g/cm³", "Neighbours: Mn1 has 4 Sb at 2.77 Å and 8 Mn (4 at 2.81 and 4 at 2.96 Å) [cuboctahedron]. Mn2 has 4 Mn at 2.81 Å and 5 Sb (1 at 2.81 and 4 at 2.96 Å). Sb has 9 Mn (4 at 2.77, 1 at 2.81 and 4 at 2.96 Å).", "Formation energy: −0.167 eV per atom, from antiferromagnetic δ-Mn (space group Im-3m, lower in r²SCAN than its usual form) and rhombohedral Sb (space group R-3m).", "Cohesive energy: 3.16 eV per atom, from free atoms. The elements' own are Mn 3.23, Sb 2.53.", "Magnetism: undecided, since the lowest states are too close to rank with confidence. One has opposed spins and no net moment, and the results here are for another, which is ferrimagnetic, with a net moment of 0.87 μB per formula unit (μ₀M = 0.179 T). Spins are opposed in all of the Mn1–Mn2 pairs at 2.81 Å and in none of the Mn1–Mn1 pairs at 2.96 Å. The moments within atomic spheres, whose radii are about 0.4 of each atom's shortest bond and so grow with it, are Mn1 −3.57, Mn2 4.26, Sb 0.04 μB.", "This is the lowest state found from 20 collinear starts. On one structure close to the final one, rougher runs with fewer k-points give the states these energies in meV per Mn, by the share of pairs that are opposed: this order (all of Mn1–Mn2 at 2.81 Å and none of Mn2–Mn2 at 4.04 Å), −116; all of Mn1–Mn2 at 2.81 Å and all of Mn2–Mn2 at 4.04 Å, −112; none of Mn1–Mn2 at 2.81 Å and all of Mn2–Mn2 at 4.04 Å, −6.8; parallel, 0. With each relaxed and with the full k-points, this state lies 72 meV per Mn below parallel spins. The list leaves out further states, from +3.0 up.", "Band gap (r²SCAN): none, so it is a metal. The density of states at the Fermi level, averaged over about 0.1 eV, is 0.51 per eV per atom. Its spin polarisation is 50%, in favour of the majority spin."]}, "run_times": {"this_calculation": ["VASP, r²SCAN single point, 17 runs (spin-polarised): from 2.0 min (6 atoms, 75 k-points, light settings) to 29 min (12 atoms, 128 k-points, light settings) on 4 vCPUs (AMD EPYC), summing to 2.4 h.", "VASP, r²SCAN single point, 9 runs (spin-polarised): from 3.9 min (6 atoms, 392 k-points) to 78 min (12 atoms, 196 k-points) on 16 vCPUs, summing to 3.0 h.", "The learned potential PET-OMat, finite-difference Hessian to precondition DFT's relaxation, 7 runs: from 6 s to 11 s (both of those: 6 atoms) on 4 vCPUs (AMD EPYC), summing to 55 s.", "VASP, r²SCAN relaxation, 7 runs (spin-polarised): from 7.4 min (6 atoms, 192 k-points, 3 steps) to 4.5 h (12 atoms, 96 k-points, 3 steps) on 16 vCPUs (AMD EPYC), summing to 11 h.", "VASP, r²SCAN single point with band energies (6 atoms, 392 k-points, bands at 123 k-points, spin-polarised): 9.0 min on 16 vCPUs (AMD EPYC).", "Together these used 244 vCPU-hours."]}}